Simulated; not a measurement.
{"formula": "CrV2Te6", "space_group": "C2/m", "property": "orbital make-up of the electronic states", "method": {"name": "r²SCAN+rVV10, with Löwdin's projections of the states", "program": "our DFT code", "known_error": "In our tests on 61 crystals, our DFT code and VASP agreed within 0.05 eV on a centre and 1 point on a share nine times in ten, but another choice of orbitals often changes a share by 10 to 60% of itself, and typically moves a centre by 0.1 eV, or by 0.3 for an early metal's d and 0.7 for a metal's p."}, "notes": ["Our DFT code projects the states on free atoms' orbitals, made orthogonal by Löwdin's method, and our own script averages over energy, so counts and shares are approximate.", "A shell's centre is the mean energy of the middle 80% of its filled states, over all its element's atoms, and its marks are the means around their 10% and 90% points. Its count includes its share of the bonds, so a formally empty shell has one too.", "Energies are from the Fermi level, and states are counted down to −17 eV. A shell may have gaps between its marks, so its centre is a mean and needn't be a level. Weight in a distant band can pull a mark far out, and the centre too.", "Densities of states are of both spins, and are converged to about 5%, except beside narrow peaks and in dips. Those at the Fermi level are averaged over about 0.1 eV, so beside a steep edge they take in its tail.", "The rest of the states lies in shells that aren't named, such as most elements' outer s, or in no orbital, as between the atoms. Most metals' empty p shells aren't projected on, so their neighbours' counts and shares take in part of that weight.", "These states are calculated without spin–orbit coupling, which would split Te 5p.", "The remaining notes are on the crystal's structure and ground state.", "r²SCAN+rVV10 can give a metal moments that are too large, or that the real one lacks, and can choose the wrong order."], "caution": "The crystal's structure or ground state is in some doubt; see the notes after the results.", "structure": {"cell": {"a": 17.165, "b": 3.655, "c": 7.945, "beta": 107.15}, "sites": [["V", "4i", 0.3238, 0, 0.6469], ["Cr", "2a", 0, 0, 0], ["Te", "4i", 0.1649, 0, 0.0932], ["Te", "4i", 0.1626, 0, 0.5935], ["Te", "4i", 0.5072, 0, 0.2519]], "relaxed_in": "r²SCAN+rVV10", "starting_structure": "a guess, made by putting other elements into a known structure and scaling its cell"}, "values": {"filled_shells": {"V 3d": {"electrons_per_atom": 3.9, "centre_eV": -1.74, "lower_mark_eV": -4.3, "upper_mark_eV": -0.4}, "Cr 3d": {"electrons_per_atom": 5.0, "centre_eV": -1.8, "lower_mark_eV": -4.2, "upper_mark_eV": -0.6}, "Te 5s": {"electrons_per_atom": 1.9, "centre_eV": -10.98, "lower_mark_eV": -12.0, "upper_mark_eV": -7.9}, "Te 5p": {"electrons_per_atom": 4.3, "centre_eV": -2.6, "lower_mark_eV": -4.5, "upper_mark_eV": -0.8}}, "states_at_the_fermi_level_per_eV_per_atom": 0.41, "mean_states_per_eV_per_atom_in_ranges_from_the_fermi_level": {"−1.5 to 0 eV": 0.93, "−0.3 to 0 eV": 0.5, "0 to 0.3 eV": 0.5, "0 to 1.5 eV": 0.51}, "shares_at_the_fermi_level_percent": {"Te 5p": 53, "V 3d": 38, "Cr 3d": 6, "Te 5s": 1, "the rest": 2}, "states_at_the_fermi_level_per_eV_per_atom_of_its_element": {"V 3d": 0.7, "Cr 3d": 0.22, "Te 5s": 0.007, "Te 5p": 0.32}}, "ground_state": {"method": "r²SCAN+rVV10", "program": "our DFT code", "energy_above_hull_meV_per_atom": 79, "magnetic_order": "ferromagnetic", "kind_of_order_is_decided_in_this_method": false}, "notes_on_the_results": {"notes": ["Within 1.5 eV of the Fermi level the density of states, per eV and atom and averaged over about 0.1 eV, is highest (1.25) at the lower end of that range. Within 1.5 eV of the Fermi level it is lowest (0.35) at +0.85 eV.", "The remaining notes are on the crystal's structure and ground state.", "The crystal's relaxation moved far from the starting structure.", "Another structure of this formula, one from OQMD in space group C2/m too but with its atoms arranged differently, lies 12 meV per atom below the crystal.", "The magnetic order is undecided, since the lowest states are too close to rank with confidence."]}, "run_times": {"this_property": ["Our DFT code, r²SCAN+rVV10 single point with density of states (9 atoms, 500 k-points, 2,916-point k-mesh for the density of states, spin-polarised): 4.3 min on 16 vCPUs (Intel Xeon)."]}}